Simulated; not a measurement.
{"formula": "Mg2SiO4", "space_group": "Pnma", "property": "core-level shift in X-ray photoemission", "of": {"line": "Si 2p", "reference": "silicon, in space group 227"}, "method": {"name": "r²SCAN without spin–orbit coupling, with a core electron taken out of one atom in a supercell of 112 atoms, and the valence electrons relaxed (ΔSCF). Our own script subtracts the reference crystal's result", "program": "VASP 6.6.1, with our DFT code and pydefect 0.10.1 for a charged supercell's images", "known_error": "In our tests on 16 lines of oxides with a gap, 11 shifts were 0.4 to 1.5 eV above the measured ones, by 1.1 on average, and the others, which were Ti's and those of the narrow-gap Bi₂O₂Se, were up to 0.8 below them."}, "notes": ["The hole leaves the supercell charged. The screening part includes a correction of +0.73 eV for its periodic images, with the electrons' permittivity of 2.7 to 2.8 that our DFT code gives in r²SCAN.", "Where Si is bonded to oxygen or fluorine, as here, its line is less sure than usual. In our tests on oxides, a second code's shifts differed from VASP's by 0.3 to 0.5 eV.", "Counted from the valence band's top, as the known error's measurements of such crystals are too, a shift tells as much of that top as of the atom's charge. Counted from the Fermi level, as most spectra are, the line would lie higher by up to that top's real distance from the conduction band. The top is r²SCAN's, whose error differs between kinds of state, so a small shift between two crystals with unlike tops may be the functional's.", "The reference is counted from its valence band's top, so the shift is higher than it would be from its Fermi level, by up to its gap. The reference's hole is corrected for its periodic images, and that is subtracted with it.", "A positive shift is a higher binding energy than the reference's. The initial-state part is from the level's depth in the ground state, and the screening part is positive where the hole is screened less well than in the reference. Satellites, vibrations and surfaces are left out.", "The level's depth is from the crystal's own cell, and the screening part from two runs of the supercell with the same settings, with the hole and without. There the hole's atom is a species of its own, and the others may have softer PAW files.", "The reference was calculated at its measured structure.", "The remaining notes are on the crystal's structure and ground state.", "The gap in r²SCAN is typically 20 to 30% too narrow, by our tests."], "caution": "The crystal's structure or ground state is in some doubt; see the notes after the results.", "values": {"binding_energy_from_the_valence_band_top_eV": 99.27, "binding_energy_shift_eV": 0.48, "initial_state_part_eV": -1.93, "screening_part_eV": 2.41, "counted_from": "the valence band's top", "reference_counted_from": "the valence band's top"}, "structure": {"cell": {"a": 10.184, "b": 5.974, "c": 4.752}, "sites": [["Mg", "4a", 0, 0, 0], ["Mg", "4c", 0.2232, 0.25, 0.4913], ["Si", "4c", 0.4062, 0.25, 0.9259], ["O", "4c", 0.0535, 0.25, 0.7221], ["O", "4c", 0.4085, 0.25, 0.2659], ["O", "8d", 0.163, 0.5326, 0.2764]], "relaxed_in": "r²SCAN", "starting_structure": "a measured one from the Crystallography Open Database"}, "ground_state": {"method": "r²SCAN", "program": "our DFT code", "energy_above_hull_meV_per_atom": 0, "magnetic_order": "none"}, "notes_on_the_results": {"notes": ["The remaining notes are on the crystal's structure and ground state.", "Only estimates put some other structures of this formula higher, so one may still be lower. They rest partly on a stored DFT result in ABINIT's r²SCAN, shifted by a fit to the scale of our DFT code's r²SCAN, and partly on structures that a learned potential relaxed, and DFT didn't."]}, "run_times": {"this_property": ["Our DFT code, r²SCAN DFPT permittivity and Born charges with their ground state (28 atoms, 36 k-points, further k-points of its own for the field's response): 21 s on 16 vCPUs (AMD EPYC).", "Our DFT code, r²SCAN DFPT permittivity and Born charges with their ground state (2 atoms, 9×9×9 k-mesh, 9×9×9 k-mesh for the density and further k-points of its own for the field's response): 3 s on 4 vCPUs (AMD EPYC).", "pydefect, image-charge correction, 2 runs: 2 s each on 4 vCPUs.", "Its runs, timed or not, include those on its reference."]}}